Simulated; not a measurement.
{"formula": "K2Na4Be2O5", "space_group": "P4_2/mnm", "property": "large polarons", "method": {"name": "r²SCAN, by Fröhlich's model and Feynman's solution of it, from the band masses, the Born charges and the vibrations at Γ", "program": "dft", "known_error": "In our tests on six simple semiconductors and halides, the electrons' coupling lay within 20% of the value that follows from measurements in five (listed by Devreese, arXiv:cond-mat/0004497) and was half of it in CuCl (whose measured phonon we took from memory), and holes, edges of d or f bands and compounds of Pb, Bi or Po weren't tested."}, "notes": ["Masses are in electron masses, at the polar phonons' energy from each band edge, and α is the Fröhlich coupling. The model leaves out short-range forces, which can trap a carrier whatever its α.", "Here k is in the reciprocal vectors of the cell that is given.", "The remaining notes are on the crystal's structure and ground state.", "The gap in r²SCAN is typically 20 to 30% too narrow, by our tests."], "structure": {"cell": {"a": 5.923, "c": 9.948}, "sites": [["K", "4f", 0.32, 0.32, 0], ["Na", "4d", 0, 0.5, 0.25], ["Na", "4e", 0, 0, 0.2256], ["Be", "4g", 0.1873, 0.8127, 0], ["O", "2a", 0, 0, 0], ["O", "8j", 0.2257, 0.2257, 0.3619]], "relaxed_in": "r²SCAN", "starting_structure": "a calculated one from the Materials Project"}, "values": {"electron_frohlich_coupling": 2.59, "electron_polaron_binding_meV": 140, "electron_polaron_mass_m_e": 0.77, "hole_frohlich_coupling": null, "hole_polaron_binding_meV": null, "hole_polaron_mass_m_e": null, "mean_longitudinal_polar_phonon_meV": 52}, "ground_state": {"method": "r²SCAN", "program": "dft", "energy_above_hull_meV_per_atom": 0, "magnetic_order": "none"}, "notes_on_the_results": {"notes": ["ε∞ is 2.63 and ε₀ is 6.73, and 1/ε∞ − 1/ε₀, as a mean over directions, is 0.232. The longitudinal polar modes that screen most lie between 36 and 123 meV. One mean stands for them only roughly.", "Electrons, at Γ: the conductivity mass is 0.45, and α uses ⟨√m⟩² = 0.45. Summed over the polar modes, α is 2.59, and with a mean phonon of 52 meV the length √(ħ/2mω) is 12.8 Å. The polaron is bound by 140 meV, and its mass is 0.77.", "Holes, at a point near k = (0.35, 0.06, 0): the conductivity mass is 9.4, and α uses ⟨√m⟩² = 14. Summed over the polar modes, α is 14.67, and with a mean phonon of 52 meV the length √(ħ/2mω) is 2.3 Å. The polaron is bound by 1340 meV, and its mass is 8000. With the band's anisotropy, the coupling adds to the polaron's mass, to first order, as α = 16.74 would in a round band. By direction and band, the masses run from about 5.8 to 40 or more, so one mass stands for them only roughly. The polaron's binding and mass are unsure, since so strongly coupled a carrier may well trap itself and hop, which a large polaron's model doesn't describe. None of these numbers for the holes counts as a value, since in some directions their band turns back short of the energy at which its mass is fitted, so that the fitted masses jump from one direction to the next.", "Each band within 0.12 eV of an edge is calculated out to 0.4 Å⁻¹ from it, and interpolated smoothly between the calculated directions. The conductivity mass is from the carriers' mean squared speed in those bands, by Boltzmann's weights. Their kT is set to two fifths of the phonons' energy, so that a parabolic band's current would be carried at that energy.", "For the coupling and the range of masses, a band is taken as a parabola in each direction, which understates α and the polaron's mass where it flattens further out. Where it doesn't reach the phonons' energy, the parabola is fitted where it comes nearest to that, and is rough. In the coupling, a split-off band counts by its Boltzmann factor at 300 K, or is left out if it's over 0.04 eV away and flat in some direction. A polaron's mass is the conductivity mass times the factor that Feynman's whole solution gives for the ellipsoid that best fits its band."]}, "run_times": {"this_property": ["r²SCAN DFPT Γ-point phonons, permittivity and Born charges with their ground state (26 atoms, 36 k-points, further k-points of its own for the field's response): 37 s on 16 vCPUs (AMD EPYC).", "r²SCAN single point with band energies, 2 runs (26 atoms, 36 k-points): 9 s (bands at 49 k-points) and 13 s (bands at 196 k-points) on 16 vCPUs (AMD EPYC).", "Together these used 16 vCPU-minutes."]}}